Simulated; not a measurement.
{"formula": "Rb4Ac3PuTe8", "space_group": "R-3m", "property": "magnetic ground state among collinear orders", "method": {"name": "r²SCAN+rVV10", "program": "dft", "known_error": "On compounds of Ce, Yb and the actinides in our tests, it told rightly whether a magnet has a net moment or is an antiferromagnet in 29 of 41, and gave moments to 30 of 43 that have no magnetic order."}, "notes": ["The moments are spins alone, and a site's is that within a sphere whose radius is about 0.4 of its atom's shortest bond.", "The values with spin–orbit coupling rest on a further run, with no atom moved and the spins started along c. All the others leave it out. A small change in an actinide's spin doesn't show that the coupling matters little.", "A partly filled 5f shell has several states in r²SCAN, and a calculation can end in one that is up to 0.1 eV per atom above the lowest, with another gap and another ranking of the magnetic orders.", "The moments on plutonium are the spins alone, without the orbital moment, which opposes the spin and is usually as large or larger. The real moments on plutonium, and their order, may be quite different, or they may vanish. With five 5f electrons plutonium's real moment is about 1 μB at most, and with six it is zero, so a larger spin here doesn't mean a larger real moment.", "With moments on an open 5f shell, the gap in r²SCAN+rVV10 was typically one to two thirds of HSE06's in our tests, both without spin–orbit coupling, which may narrow them."], "caution": "Some of these results are doubtful; see the notes after them.", "structure": {"cell": {"a": 9.585, "c": 25.278}, "sites": [["Rb", "3a", 0, 0, 0], ["Rb", "9e", 0.5, 0, 0], ["Ac", "9d", 0.5, 0, 0.5], ["Pu", "3b", 0, 0, 0.5], ["Te", "6c", 0, 0, 0.2397], ["Te", "18h", 0.1608, 0.8392, 0.5705]], "relaxed_in": "r²SCAN+rVV10", "starting_structure": "a calculated one from the Alexandria database"}, "values": {"magnetic_order": "ferromagnetic", "kind_of_order_is_decided_in_this_method": false, "net_moment_μB_per_formula_unit": 5.0, "magnetisation_T": 0.087, "site_moments_μB": {"Pu": 5.0}, "with_spin_orbit": {"sizes_of_spin_moments_μB": {"Pu": 4.82}, "net_spin_moment_μB_per_formula_unit": 4.87}, "without_it_on_the_same_k_points": {"sizes_of_spin_moments_μB": {"Pu": 5.0}, "net_spin_moment_μB_per_formula_unit": 5.0}, "list_of_orders_from_another_structure_or_filling": [{"order": "spins opposed in none of the Pu–Pu pairs at 9.57 Å, all at 9.59 Å and none at 10.08 Å", "energy_meV_per_magnetic_atom": -0.6}, {"order": "spins opposed in none of the Pu–Pu pairs at 9.57 Å, none at 9.59 Å and all at 10.08 Å", "energy_meV_per_magnetic_atom": -0.1}, {"order": "parallel spins", "energy_meV_per_magnetic_atom": 0}, {"order": "spins opposed in all of the Pu–Pu pairs at 9.57 Å, half at 9.59 Å and half at 10.08 Å", "energy_meV_per_magnetic_atom": 0.7}]}, "ground_state": {"method": "r²SCAN+rVV10", "program": "dft", "energy_above_hull_meV_per_atom": 6}, "notes_on_the_results": {"notes": ["Opposed spins lay about as low or lower in the rougher runs, and that order may not have been relaxed in the structure by which parallel spins then gained, so the kind of order isn't decided.", "By their coarse meshes of k-points, the list's energies can be several meV off.", "The runs in the list of orders had another structure, spin state or filling of the orbitals than the ground state, so their energies don't measure the coupling of its spins.", "This is the lowest state found from 11 collinear starts. The list's distances and energies, per Pu, are from rougher runs with fewer k-points, on one structure close to the final one. With the two compared states relaxed and with the full k-points, the best other state (spins opposed in all of the pairs at 9.57 Å, half at 9.59 Å and half at 10.08 Å) lies 1.4 meV per Pu higher. The list leaves out further states, from +3.2 up.", "Parallel spins gain 232 meV per Pu on leaving the crystal's symmetry, under which the electrons share a degenerate level's orbitals equally. That comes from filling some of those orbitals rather than others, together with the distortion, and mostly from the filling if the atoms hardly move.", "Spin–orbit coupling, which the search of orders leaves out, splits an f shell's levels by itself, so the real crystal may gain nothing by distorting."]}}